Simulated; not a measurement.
{"formula": "C5H4LiNO3S", "space_group": "P-1", "property": "band gap under pressure", "method": {"name": "r²SCAN+rVV10, from cells of slightly less and more volume with the shape and atoms relaxed, at 0 K", "program": "dft", "known_error": "In our tests of r²SCAN on nine mostly stiff crystals without moments, the gap's dE/d ln V was on average 1.0 eV from the measured one and its dE/dP 7 meV per GPa, though a soft crystal's error per GPa can be many times that."}, "notes": ["The remaining notes are on the crystal's structure and ground state.", "The gap in r²SCAN+rVV10 is typically 20 to 30% too narrow, by our tests."], "caution": "Some of these results are doubtful; see the notes after them.", "values": {"gap_slope_with_pressure_meV_per_GPa": -44.5, "gap_slope_with_log_volume_eV": 0.84, "least_direct_gap_slope_with_log_volume_eV": 0.97, "hydrostatic_bulk_modulus_GPa": 18.9}, "structure": {"cell": {"a": 7.587, "b": 8.715, "c": 10.212, "alpha": 80.5, "beta": 72.17, "gamma": 82.03}, "sites": [["Li", "2i", 0.0505, 0.1727, 0.1116], ["Li", "2i", 0.1229, 0.3202, 0.6238], ["C", "2i", 0.2705, 0.947, 0.4072], ["C", "2i", 0.2624, 0.4303, 0.905], ["C", "2i", 0.2994, 0.798, 0.4744], ["C", "2i", 0.3935, 0.7096, 0.1], ["C", "2i", 0.4072, 0.5644, 0.1785], ["C", "2i", 0.399, 0.0525, 0.6812], ["C", "2i", 0.425, 0.0236, 0.3294], ["C", "2i", 0.4163, 0.5066, 0.825], ["C", "2i", 0.445, 0.2233, 0.9787], ["C", "2i", 0.4802, 0.7307, 0.4596], ["O", "2i", 0.0376, 0.7123, 0.196], ["O", "2i", 0.0398, 0.2631, 0.483], ["O", "2i", 0.0631, 0.7467, 0.7169], ["O", "2i", 0.1655, 0.8151, 0.9544], ["O", "2i", 0.1827, 0.5302, 0.5818], ["O", "2i", 0.171, 0.9632, 0.1346], ["N", "2i", 0.2749, 0.2912, 0.9819], ["N", "2i", 0.3714, 0.1971, 0.6175], ["H", "2i", 0.1321, 1.0021, 0.4138], ["H", "2i", 0.1237, 0.4821, 0.9059], ["H", "2i", 0.2827, 0.5099, 0.2402], ["H", "2i", 0.2756, -0.0032, 0.7435], ["H", "2i", 0.4081, 0.1409, 0.277], ["H", "2i", 0.3951, 0.6201, 0.7675], ["H", "2i", 0.4512, 0.1108, 0.0419], ["H", "2i", 0.5072, 0.6142, 0.5102], ["S", "2i", 0.1107, 0.6942, 0.5808], ["S", "2i", 0.1737, 0.8084, 0.0965]], "relaxed_in": "r²SCAN+rVV10", "starting_structure": "a measured one from the Crystallography Open Database"}, "ground_state": {"method": "r²SCAN+rVV10", "program": "dft", "energy_above_hull_meV_per_atom": 225, "band_gap_eV": 4.35, "magnetic_order": "none"}, "notes_on_the_results": {"notes": ["With 2% less and more volume (steps of 0.02 in ln V), and the shape and atoms relaxed, the pressure changes by +0.41 and −0.34 GPa, which is a bulk modulus of 18.9 GPa. Each 1% of volume changes a by 0.09%, b by 0.43% and c by 0.46%, and the angles too.", "The r²SCAN+rVV10 gap changes by −19 meV when squeezed and by +14 meV when stretched, so dE/d ln V is 0.84 eV and dE/dP is −44.5 meV per GPa.", "The least direct gap changes by −22 meV when squeezed and by +17 meV when stretched, so its dE/d ln V is 0.97 eV and its dE/dP is −51.5 meV per GPa.", "A slope of under 1 eV in the volume is within the method's error, so even its sign is unsure."]}, "run_times": {"this_property": ["r²SCAN+rVV10 relaxation in a fixed cell, 11 runs (60 atoms, 75 k-points): from 41 s (4 steps) to 2.1 min (9 steps) on 16 vCPUs (AMD EPYC), summing to 16 min.", "r²SCAN+rVV10 single point with band energies, 3 runs (60 atoms, 18 k-points): from 31 s (bands at 65 k-points) to 41 s (bands at 63 k-points) on 16 vCPUs (AMD EPYC), summing to 1.8 min.", "Together these used 4.6 vCPU-hours."]}}